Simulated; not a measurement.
{"material": "Tl(0001) on SiC(10−10) (4H structure)", "family": "metal films on covalent crystals", "design": {"metal": "Tl(0001)", "substrate": "4H-SiC(10-10)"}, "interface": "Tl(0001) on SiC(10−10) (4H structure)", "metal_structure": "hcp", "model": "A clean film on a clean face, at 0 K. It is strained to a common cell with at least six of its atoms to a layer, and never to a smaller one or a multiple of that, even where the two lattices match, so it usually meets the face at many different sites. The work of adhesion is the work to part them, or twice the metal's surface energy if that is less. The contact angle follows from it by the Young–Dupré equation.", "method": "r²SCAN+rVV10 with PAW at 450 eV, in the DFT code. The learned potential PET-MAD searched for the face's reconstruction and the film's placing, and DFT relaxed the lowest that it found, with the ceramic's lower half held and the film's outer layers rigid. There is no dipole correction. Each material's crystal and surface energy, and an insulator's band edges, were calculated once beforehand, and aren't among this design's timed runs.", "check_against_measurements": {"summary": "This method failed its check. The work of adhesion was compared with published wetting, mostly read at second hand. Nearly all is of liquid drops, whose works were divided by 0.78, the median ratio of the liquids' measured tensions to the calculated surface energies. On 27 pairs, changes were 0.65 J/m² off, where 0.45 was allowed and predicting none gives 0.61, and the values were 0.7 J/m² too high on average, perhaps because the measured faces were oxidised. Changes of metal on one crystal were 0.44 off, against 0.70, and changes of crystal 0.92, against 0.36. The angle was not scored, and the height and the barrier are unchecked. Only six of the listed crystals were compared, and no film of Sb, Bi or a compound.", "properties": {}}, "caution": "Some of these results are doubtful; see the notes after them.", "work_of_adhesion_J_per_m2": 0.94, "work_to_part_J_per_m2": 1.55, "work_to_part_before_sides_relax_J_per_m2": 2.11, "work_to_part_by_PET_MAD_J_per_m2": 1.29, "given_back_as_sides_relax_J_per_m2": {"film": 0.27, "ceramic": 0.29}, "contact_angle_degrees": 0, "metal_surface_energy_J_per_m2": 0.47, "ceramic_surface_energy_mean_of_both_faces_J_per_m2": 3.38, "first_layer_above_highest_ceramic_atom_angstrom": 1.98, "first_layer_to_nearest_ceramic_atom": {"Tl–Si": {"least_angstrom": 2.78, "mean_angstrom": 3.03, "film_atoms": 6, "film_atoms_near_the_least": 4, "near_means_within_angstrom": 0.35}, "Tl–C": {"least_angstrom": 2.41, "mean_angstrom": 2.73, "film_atoms": 6, "film_atoms_near_the_least": 4, "near_means_within_angstrom": 0.35}}, "in_the_top_angstrom_of_a_cell_of_the_bare_face": "3 C and 3 Si", "area_angstrom2": 61.9, "film_principal_strains": [0.0176, -0.0383], "angle_as_laid_between_film_shortest_in_plane_bond_and_face_shortest_repeat_degrees": 28.6, "k_mesh": [4, 3, 1], "electron_barrier_with_HSE06_edges_eV": 1.7, "ceramic_HSE06_gap_on_its_mesh_eV": 3.14, "barrier_range_over_the_middle_atoms_eV": 0.74, "barrier_definition": "The bulk's HSE06 conduction edge, lined up on the electrostatic potential at the slab's middle atoms, less the slab's r²SCAN+rVV10 Fermi level. The range is the span of those atoms' line-ups. That span is between single sites of a thin, relaxed slab, and isn't the mean's error. In 173 test designs the innermost atoms alone moved the mean by at most about 0.25 eV.", "bulk_HSE06_and_r2SCAN_edges_seconds_on_16_CPUs": 20, "crystals": ["SiC is indexed in P63mc, with a = 3.075 Å, c = 10.067 Å, as DFT relaxed it. It started from the Materials Project's entry mp-11714, which PET-MAD relaxed first."], "structure_relaxed_by_PET_MAD": {"cell_angstrom": [[6.149, 0.0, 0.0], [0.0, 10.067, 0.0], [0.0, 0.0, 31.433]], "elements": ["Si", "Si", "C", "C", "Si", "Si", "Si", "Si", "C", "C", "C", "C", "Si", "Si", "C", "C", "Si", "Si", "C", "C", "Si", "Si", "Si", "Si", "C", "C", "C", "C", "Si", "Si", "C", "C", "Si", "Si", "C", "C", "Si", "Si", "Si", "Si", "C", "C", "C", "C", "Si", "Si", "C", "C", "Si", "Si", "C", "C", "Si", "Si", "Si", "Si", "C", "C", "C", "C", "Si", "Si", "C", "C", "Tl", "Tl", "Tl", "Tl", "Tl", "Tl", "Tl", "Tl", "Tl", "Tl", "Tl", "Tl", "Tl", "Tl", "Tl", "Tl", "Tl", "Tl", "Tl", "Tl", "Tl", "Tl", "Tl", "Tl"], "positions_angstrom": [[1.537, 7.661, 5.551], [4.612, 7.661, 5.551], [1.537, 9.376, 5.5], [4.612, 9.376, 5.5], [6.149, 0.084, 6.136], [3.075, 0.084, 6.136], [0.0, 4.964, 6.415], [3.075, 4.964, 6.415], [0.0, 1.916, 6.32], [3.075, 1.916, 6.32], [0.0, 6.797, 6.117], [3.075, 6.797, 6.117], [1.538, 2.467, 7.105], [4.612, 2.467, 7.105], [1.538, 4.372, 7.177], [4.612, 4.372, 7.177], [0.0, 7.592, 8.034], [3.075, 7.592, 8.034], [0.0, 9.459, 8.021], [3.075, 9.459, 8.021], [1.537, 0.012, 8.9], [4.612, 0.012, 8.9], [1.537, 5.043, 8.969], [4.612, 5.043, 8.969], [1.537, 1.894, 8.959], [4.612, 1.894, 8.959], [1.537, 6.922, 8.884], [4.612, 6.922, 8.884], [0.0, 2.517, 9.816], [3.075, 2.517, 9.816], [0.0, 4.41, 9.816], [3.075, 4.41, 9.816], [1.539, 7.572, 10.711], [4.615, 7.572, 10.71], [1.539, 9.455, 10.706], [4.614, 9.455, 10.706], [6.152, 0.01, 11.592], [3.077, 0.008, 11.592], [0.001, 5.051, 11.61], [3.075, 5.05, 11.604], [0.002, 1.895, 11.611], [3.076, 1.892, 11.61], [0.003, 6.936, 11.578], [3.077, 6.935, 11.578], [1.54, 2.54, 12.47], [4.612, 2.541, 12.468], [1.542, 4.419, 12.469], [4.609, 4.419, 12.468], [3.079, 7.538, 13.417], [0.003, 7.548, 13.42], [3.079, 9.447, 13.395], [6.154, 9.45, 13.388], [1.537, 10.065, 14.27], [4.62, 10.068, 14.267], [1.553, 5.08, 14.286], [4.599, 5.079, 14.284], [1.539, 1.883, 14.274], [4.615, 1.884, 14.272], [1.54, 6.92, 14.226], [4.618, 6.92, 14.227], [6.151, 2.61, 15.048], [3.078, 2.586, 15.07], [6.15, 4.42, 15.036], [3.076, 4.393, 15.084], [9.186, 8.194, 16.459], [6.135, 6.672, 16.589], [9.253, 11.511, 17.619], [6.133, 10.018, 16.941], [9.255, 15.069, 17.477], [6.204, 13.384, 17.767], [4.825, 8.268, 20.022], [7.936, 6.633, 20.276], [4.927, 11.568, 20.417], [7.889, 9.945, 20.142], [4.957, 15.005, 20.354], [8.097, 13.301, 20.45], [9.294, 8.236, 23.174], [6.219, 6.558, 23.174], [9.294, 11.592, 23.174], [6.219, 9.914, 23.174], [9.294, 14.947, 23.174], [6.219, 13.27, 23.174], [5.194, 8.236, 25.933], [8.269, 6.558, 25.933], [5.194, 11.592, 25.933], [8.269, 9.914, 25.933], [5.194, 14.947, 25.933], [8.269, 13.27, 25.933]]}, "structure_relaxed_by_DFT": {"cell_angstrom": [[6.149, 0.0, 0.0], [0.0, 10.067, 0.0], [0.0, 0.0, 31.433]], "elements": ["Si", "Si", "C", "C", "Si", "Si", "Si", "Si", "C", "C", "C", "C", "Si", "Si", "C", "C", "Si", "Si", "C", "C", "Si", "Si", "Si", "Si", "C", "C", "C", "C", "Si", "Si", "C", "C", "Si", "Si", "C", "C", "Si", "Si", "Si", "Si", "C", "C", "C", "C", "Si", "Si", "C", "C", "Si", "Si", "C", "C", "Si", "Si", "Si", "Si", "C", "C", "C", "C", "Si", "Si", "C", "C", "Tl", "Tl", "Tl", "Tl", "Tl", "Tl", "Tl", "Tl", "Tl", "Tl", "Tl", "Tl", "Tl", "Tl", "Tl", "Tl", "Tl", "Tl", "Tl", "Tl", "Tl", "Tl", "Tl", "Tl"], "positions_angstrom": [[1.537, 7.661, 5.551], [4.612, 7.661, 5.551], [1.537, 9.376, 5.5], [4.612, 9.376, 5.5], [6.149, 0.084, 6.136], [3.075, 0.084, 6.136], [0.0, 4.964, 6.415], [3.075, 4.964, 6.415], [0.0, 1.916, 6.32], [3.075, 1.916, 6.32], [0.0, 6.797, 6.117], [3.075, 6.797, 6.117], [1.538, 2.467, 7.105], [4.612, 2.467, 7.105], [1.538, 4.372, 7.177], [4.612, 4.372, 7.177], [0.0, 7.592, 8.034], [3.075, 7.592, 8.034], [0.0, 9.459, 8.021], [3.075, 9.459, 8.021], [1.537, 0.012, 8.9], [4.612, 0.012, 8.9], [1.537, 5.043, 8.969], [4.612, 5.043, 8.969], [1.537, 1.894, 8.959], [4.612, 1.894, 8.959], [1.537, 6.922, 8.884], [4.612, 6.922, 8.884], [0.0, 2.517, 9.816], [3.075, 2.517, 9.816], [0.0, 4.41, 9.816], [3.075, 4.41, 9.816], [1.538, 7.567, 10.698], [4.613, 7.566, 10.698], [1.54, 9.45, 10.699], [4.614, 9.448, 10.698], [6.15, 0.004, 11.582], [3.079, 0.004, 11.583], [0.001, 5.044, 11.605], [3.074, 5.044, 11.605], [-0.004, 1.891, 11.609], [3.072, 1.89, 11.604], [0.002, 6.926, 11.563], [3.076, 6.926, 11.562], [1.536, 2.529, 12.466], [4.605, 2.537, 12.463], [1.537, 4.413, 12.481], [4.613, 4.418, 12.478], [3.074, 7.528, 13.382], [0.007, 7.533, 13.382], [3.086, 9.429, 13.371], [6.155, 9.434, 13.365], [1.546, 10.036, 14.232], [4.624, 10.042, 14.252], [1.54, 5.077, 14.29], [4.615, 5.069, 14.29], [1.539, 1.848, 14.272], [4.595, 1.865, 14.261], [1.538, 6.921, 14.211], [4.617, 6.916, 14.2], [6.146, 2.563, 15.022], [3.066, 2.583, 15.061], [6.153, 4.371, 15.069], [3.076, 4.395, 15.072], [7.766, 8.185, 16.36], [4.672, 7.876, 16.417], [8.558, 11.708, 17.597], [5.453, 10.878, 17.128], [9.165, 15.291, 17.336], [6.118, 14.897, 17.444], [4.581, 9.003, 19.671], [7.657, 7.272, 19.601], [4.861, 12.429, 19.985], [7.751, 10.433, 20.262], [4.625, 15.85, 20.216], [7.915, 13.847, 20.118], [9.022, 8.74, 22.835], [5.947, 7.062, 22.835], [9.022, 12.096, 22.835], [5.947, 10.418, 22.835], [9.022, 15.451, 22.835], [5.947, 13.773, 22.835], [4.922, 8.74, 25.593], [7.997, 7.062, 25.593], [4.922, 12.096, 25.593], [7.997, 10.418, 25.593], [4.922, 15.451, 25.593], [7.997, 13.773, 25.593]]}, "work_of_adhesion_is_capped": "The calculated work to part is larger than the metal's own work of cohesion, so the work of adhesion is the latter. The work to part is the interface's, and a margin of under about 0.1 J/m² doesn't settle which would break first.", "notes_on_the_results": {"warnings": ["The first layer's atoms have moved sideways against one another by 0.9 Å in rms, so that layer has turned or rearranged under the rest of the film, and the results are for that structure. In PET-MAD this placing takes 1.29 J/m² to part, against a median of 1.39 for all 16."]}, "run_times": ["search of a film's placings with PET-MAD (88 atoms): 66 s on 16 vCPUs (Intel Xeon).", "r²SCAN+rVV10 relaxation of a slab, 5 runs (24 to 88 atoms): 69 to 735 s each on 16 vCPUs (AMD EPYC, Intel Xeon).", "r²SCAN+rVV10 levels of a slab (88 atoms): 49 s on 16 vCPUs (Intel Xeon)."]}